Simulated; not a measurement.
{"material": "amorphous Hf₀.₆Si₀.₄O₂ on GaSb", "family": "amorphous insulators on silicon, germanium and other cubic channels", "design": {"channel": "GaSb", "host": "Hf", "guest": "Si", "share": 0.4, "nitrogen": 0}, "what": "one periodic stack of amorphous Hf₀.₆Si₀.₄O₂ and GaSb(001), with two interfaces", "formula": "Ga48Hf32O118Sb40Si21", "method": "A stack is periodic, with two abrupt interfaces on GaSb(001), and has no native oxide, interlayer, hydrogen or fixed charge. Both of the channel's faces end in Ga. The insulator has just enough extra anions to take the electrons of the faces' cut bonds. The insulator was melted and quenched between the faces by the learned potential PET-MAD, with every mass set to 25 u, under restraints that keep the channel whole, its back bonds free of anions, the anions apart and the film unpolarised. Then r²SCAN relaxed it for up to about eight steps at one k-point, with the channel's inner planes held, and lined up the two sides by the potentials at their atoms. The insulator's edges are medians over 6 cells of the glass alone, which PET-MAD quenched and r²SCAN relaxed. They are from PBE0 with 1/ε∞ of exact exchange, in one snapshot of PET-MAD's zero-point and 300 K vibrations. The channel's edges are HSE06's at r²SCAN's lattice, with the valence edge raised as spin–orbit coupling raises r²SCAN's. The code is our DFT code, but for the channel's lattice and spin–orbit shift and the glass's ε∞, which are VASP's.", "check_against_measurements": {"summary": "This method failed its check, against internal photoemission from one group on 12 channels and photoemission from seven groups on silicon. Between channels, a change in the insulator's conduction edge over the channel's valence edge was 0.68 eV off (root mean square), where 0.5 was allowed and predicting no change gives 0.70. A change of insulator was 0.69 eV off for electrons, against 0.64, and 0.87 for holes, against 0.92. Without silica, both were about twice as far off as predicting no change. Against internal photoemission, the conduction edges of insulators other than silica lay 0.5 eV too low on silicon, on average, and 0.5 eV too high on germanium. Barriers for holes were 0.7 eV too high on average, and Al₂O₃'s and HfO₂'s on silicon 0.9 to 2.3 eV too high. Nine of the alloy channels weren't compared, SiGe among them. The channel's gap, which the barrier for electrons subtracts, is unchecked, as are the density, the permittivity and the bonds.", "properties": {}}, "caveats": ["The potential feels no long-range field, and it sets where the ions near the interface end up, and so the interface's dipole. Melting eight pairs again in r²SCAN moved their mean barriers by up to 0.7 eV, and the standard errors leave that out.", "A stack has a gap if r²SCAN gives it over 0.3 eV at its one k-point. The others are averaged in, and the mean is unsound if they are the majority.", "By our own rule, a cell is partly crystallised if its cations' strongest Bragg peak is over half a perfect crystal's. Glassy ones have 0.15 to 0.4 of it, and some lie between.", "The hybrid's gaps of these glasses can miss those of real films by about 2 eV either way. Silica's is 9.9 eV against a measured 8.9 (Afanas'ev and Stesmans, 2000)."], "this_stack": {"electron_barrier_ev": 2.832, "hole_barrier_ev": 4.028, "r2scan_gap_at_one_k_point_ev": 0.914}, "mean_of_all_stacks": {"electron_barrier_ev": 2.947, "hole_barrier_ev": 3.909, "percent_with_a_gap": 100.0}, "partly_crystallised": false, "strongest_bragg_peak_of_the_cations": 0.16, "mean_atom_of_the_channel_faces": {"bonds_to_insulator_anions": 2.062, "bonds_to_insulator_cations": 0.25, "bonds_along_the_face": 0.0, "share_with_under_four_bonds": 0.0}, "largest_force_left_ev_angstrom": 0.133, "quench_ps": 13.8, "structure_from_learned_potential": {"lattice_angstrom": [[12.272, 0.0, 0.0], [0.0, 12.272, 0.0], [0.0, 0.0, 34.782]], "sites_fractional": [["Ga", 0.9966, 0.9919, 0.4272], ["Ga", 0.1976, 0.2106, 0.4405], ["Ga", 0.0272, 0.5002, 0.4466], ["Ga", 0.2966, 0.82, 0.4526], ["Ga", 0.5065, 0.0064, 0.4443], ["Ga", 0.7147, 0.1976, 0.4352], ["Ga", 0.5068, 0.5306, 0.4441], ["Ga", 0.7224, 0.7172, 0.4479], ["Sb", 0.1214, 0.369, 0.3968], ["Sb", 0.3695, 0.125, 0.4008], ["Sb", 0.142, 0.8669, 0.3968], ["Sb", 0.37, 0.6443, 0.4021], ["Sb", 0.6176, 0.3736, 0.4026], ["Sb", 0.8657, 0.1187, 0.389], ["Sb", 0.6254, 0.869, 0.4005], ["Sb", 0.8706, 0.6113, 0.4044], ["Ga", 0.9958, 0.2494, 0.3512], ["Ga", 0.2525, 0.0011, 0.3531], ["Ga", 0.9979, 0.7425, 0.357], ["Ga", 0.2543, 0.5056, 0.3556], ["Ga", 0.4947, 0.2525, 0.3556], ["Ga", 0.7414, 0.9877, 0.3511], ["Ga", 0.4993, 0.7503, 0.3544], ["Ga", 0.7465, 0.4945, 0.356], ["Sb", 0.125, 0.125, 0.3087], ["Sb", 0.375, 0.375, 0.3087], ["Sb", 0.125, 0.625, 0.3087], ["Sb", 0.375, 0.875, 0.3087], ["Sb", 0.625, 0.125, 0.3087], ["Sb", 0.875, 0.375, 0.3087], ["Sb", 0.625, 0.625, 0.3087], ["Sb", 0.875, 0.875, 0.3087], ["Ga", 0.0, 0.0, 0.2646], ["Ga", 0.25, 0.25, 0.2646], ["Ga", 0.0, 0.5, 0.2646], ["Ga", 0.25, 0.75, 0.2646], ["Ga", 0.5, 0.0, 0.2646], ["Ga", 0.75, 0.25, 0.2646], ["Ga", 0.5, 0.5, 0.2646], ["Ga", 0.75, 0.75, 0.2646], ["Sb", 0.125, 0.375, 0.2205], ["Sb", 0.375, 0.125, 0.2205], ["Sb", 0.125, 0.875, 0.2205], ["Sb", 0.375, 0.625, 0.2205], ["Sb", 0.625, 0.375, 0.2205], ["Sb", 0.875, 0.125, 0.2205], ["Sb", 0.625, 0.875, 0.2205], ["Sb", 0.875, 0.625, 0.2205], ["Ga", 0.0, 0.25, 0.1764], ["Ga", 0.25, 0.0, 0.1764], ["Ga", 0.0, 0.75, 0.1764], ["Ga", 0.25, 0.5, 0.1764], ["Ga", 0.5, 0.25, 0.1764], ["Ga", 0.75, 0.0, 0.1764], ["Ga", 0.5, 0.75, 0.1764], ["Ga", 0.75, 0.5, 0.1764], ["Sb", 0.125, 0.125, 0.1323], ["Sb", 0.375, 0.375, 0.1323], ["Sb", 0.125, 0.625, 0.1323], ["Sb", 0.375, 0.875, 0.1323], ["Sb", 0.625, 0.125, 0.1323], ["Sb", 0.875, 0.375, 0.1323], ["Sb", 0.625, 0.625, 0.1323], ["Sb", 0.875, 0.875, 0.1323], ["Ga", 0.9926, 0.0088, 0.0888], ["Ga", 0.2486, 0.2553, 0.0892], ["Ga", 0.0021, 0.4968, 0.0912], ["Ga", 0.2583, 0.7503, 0.0862], ["Ga", 0.5073, 0.9941, 0.0887], ["Ga", 0.7397, 0.2537, 0.0824], ["Ga", 0.4922, 0.5082, 0.0876], ["Ga", 0.7554, 0.7418, 0.089], ["Sb", 0.1306, 0.3908, 0.0453], ["Sb", 0.3829, 0.1308, 0.05], ["Sb", 0.1257, 0.886, 0.0479], ["Sb", 0.389, 0.6387, 0.0379], ["Sb", 0.6072, 0.3961, 0.0384], ["Sb", 0.8705, 0.1152, 0.0377], ["Sb", 0.6372, 0.8676, 0.0441], ["Sb", 0.8683, 0.6023, 0.0479], ["Ga", 0.0073, 0.2552, 0.0053], ["Ga", 0.2217, 0.0481, 0.0101], ["Ga", 0.0095, 0.7319, 0.0157], ["Ga", 0.2246, 0.5451, 0.999], ["Ga", 0.4425, 0.288, 0.001], ["Ga", 0.8098, 0.9172, 0.9998], ["Ga", 0.5543, 0.7409, 0.9899], ["Ga", 0.7256, 0.5269, 0.9869], ["O", 0.918, 0.0001, 0.8221], ["O", 0.2211, 0.3745, 0.8471], ["O", 0.8741, 0.8541, 0.8858], ["Hf", 0.1304, 0.6312, 0.5071], ["Si", 0.6604, 0.1701, 0.7962], ["O", 0.4876, 0.8164, 0.633], ["O", 0.2494, 0.5252, 0.5319], ["Si", 0.4702, 0.4873, 0.7316], ["O", 0.9999, 0.631, 0.7302], ["O", 0.8462, 0.5393, 0.6639], ["Hf", 0.8807, 0.8723, 0.5097], ["Hf", 0.2311, 0.2195, 0.8613], ["Hf", 0.7566, 0.6278, 0.826], ["O", 0.6056, 0.3465, 0.8772], ["Hf", 0.718, 0.1604, 0.518], ["Hf", 0.5645, 0.3617, 0.5702], ["O", 0.4796, 0.7905, 0.9495], ["O", 0.0203, 0.2388, 0.5394], ["Hf", 0.1712, 0.677, 0.9305], ["O", 0.4482, 0.6336, 0.5419], ["O", 0.7516, 0.8803, 0.9513], ["Hf", 0.1378, 0.127, 0.6581], ["O", 0.123, 0.6701, 0.9872], ["O", 0.8797, 0.5955, 0.5902], ["Hf", 0.619, 0.6613, 0.5283], ["O", 0.3027, 0.302, 0.9784], ["O", 0.9342, 0.6601, 0.8429], ["O", 0.2226, 0.0796, 0.6141], ["O", 0.8998, 0.1655, 0.6985], ["O", 0.6784, 0.667, 0.9725], ["O", 0.0113, 0.1685, 0.625], ["O", 0.1667, 0.5529, 0.7899], ["O", 0.8319, 0.8455, 0.5691], ["O", 0.1283, 0.8092, 0.6779], ["Si", 0.385, 0.0163, 0.7083], ["Hf", 0.0865, 0.1123, 0.5119], ["Si", 0.1234, 0.3681, 0.6975], ["Hf", 0.8786, 0.4137, 0.9287], ["Si", 0.4752, 0.6823, 0.8358], ["O", 0.8543, 0.7728, 0.6407], ["O", 0.0625, 0.3369, 0.7377], ["O", 0.7397, 0.0695, 0.7878], ["Si", 0.2236, 0.2124, 0.9582], ["O", 0.5103, 0.7756, 0.7078], ["Hf", 0.2389, 0.5262, 0.8379], ["O", 0.2148, 0.7794, 0.4991], ["O", 0.3563, 0.1944, 0.819], ["O", 0.7459, 0.1433, 0.9374], ["Si", 0.5278, 0.0947, 0.5823], ["O", 0.5573, 0.0075, 0.9647], ["O", 0.8025, 0.3174, 0.89], ["O", 0.5906, 0.0615, 0.5418], ["O", 0.609, 0.2353, 0.7604], ["O", 0.385, 0.5873, 0.7404], ["Hf", 0.7464, 0.5205, 0.6169], ["Hf", 0.3979, 0.7501, 0.7469], ["Si", 0.5409, 0.8577, 0.6728], ["O", 0.0221, 0.9634, 0.5258], ["O", 0.663, 0.5426, 0.5633], ["O", 0.5955, 0.0057, 0.6079], ["O", 0.1818, 0.2515, 0.4921], ["O", 0.2846, 0.7829, 0.9187], ["Hf", 0.6491, 0.2683, 0.9252], ["Hf", 0.831, 0.7289, 0.9374], ["O", 0.2411, 0.2439, 0.5648], ["O", 0.3498, 0.9124, 0.7357], ["O", 0.4674, 0.4599, 0.6852], ["O", 0.6733, 0.8576, 0.6703], ["O", 0.263, 0.0246, 0.6883], ["O", 0.9119, 0.8064, 0.9837], ["O", 0.1901, 0.4807, 0.7024], ["O", 0.9154, 0.8989, 0.4568], ["O", 0.4235, 0.4202, 0.5553], ["Si", 0.7525, 0.8282, 0.8676], ["Si", 0.872, 0.0678, 0.7865], ["O", 0.8249, 0.7568, 0.7138], ["O", 0.7697, 0.9853, 0.5194], ["Hf", 0.9389, 0.745, 0.5943], ["O", 0.642, 0.3017, 0.5274], ["O", 0.0884, 0.0946, 0.4552], ["O", 0.268, 0.707, 0.631], ["O", 0.0597, 0.4717, 0.5017], ["O", 0.4631, 0.7514, 0.8751], ["O", 0.0531, 0.4031, 0.585], ["O", 0.1568, 0.9698, 0.7741], ["Si", 0.9047, 0.708, 0.7482], ["O", 0.3163, 0.9708, 0.8281], ["O", 0.9972, 0.6896, 0.9162], ["Si", 0.5323, 0.5143, 0.6501], ["Hf", 0.4491, 0.2286, 0.7714], ["O", 0.7198, 0.3964, 0.9546], ["Hf", 0.4019, 0.7263, 0.5992], ["O", 0.0592, 0.6455, 0.6309], ["Si", 0.9267, 0.0373, 0.7045], ["O", 0.4217, 0.9486, 0.9012], ["O", 0.3572, 0.1509, 0.8898], ["O", 0.1074, 0.6286, 0.4534], ["O", 0.429, 0.3817, 0.7556], ["Hf", 0.1568, 0.602, 0.7379], ["O", 0.4881, 0.9779, 0.6829], ["O", 0.7768, 0.7999, 0.8229], ["O", 0.8121, 0.1744, 0.5655], ["O", 0.4056, 0.1262, 0.7317], ["O", 0.723, 0.257, 0.823], ["O", 0.0582, 0.0216, 0.696], ["O", 0.9103, 0.194, 0.781], ["O", 0.8593, 0.9548, 0.6777], ["O", 0.6146, 0.1065, 0.4623], ["Hf", 0.982, 0.496, 0.6289], ["Si", 0.7208, 0.3537, 0.8544], ["O", 0.8478, 0.5664, 0.9518], ["O", 0.594, 0.7971, 0.5575], ["O", 0.6029, 0.4229, 0.6239], ["O", 0.8091, 0.6242, 0.7669], ["O", 0.8444, 0.3897, 0.6099], ["O", 0.5976, 0.5237, 0.7388], ["O", 0.7595, 0.7462, 0.5004], ["O", 0.138, 0.6138, 0.8736], ["O", 0.0293, 0.7369, 0.5369], ["Hf", 0.4439, 0.0872, 0.9375], ["O", 0.2449, 0.5466, 0.9462], ["Hf", 0.9116, 0.287, 0.7355], ["O", 0.2125, 0.0395, 0.5408], ["O", 0.9638, 0.331, 0.9638], ["O", 0.4437, 0.7602, 0.7997], ["Hf", 0.1802, 0.9093, 0.7225], ["O", 0.2882, 0.0895, 0.9612], ["O", 0.9715, 0.4857, 0.8888], ["O", 0.3869, 0.5828, 0.8386], ["O", 0.646, 0.5773, 0.664], ["O", 0.2286, 0.7489, 0.7412], ["O", 0.5637, 0.1139, 0.8963], ["O", 0.1292, 0.1679, 0.9896], ["O", 0.5467, 0.117, 0.8126], ["Si", 0.2746, 0.1193, 0.5744], ["Si", 0.4125, 0.8172, 0.9112], ["Hf", 0.7441, 0.5439, 0.7154], ["O", 0.1489, 0.0991, 0.8382], ["Si", 0.1464, 0.7493, 0.6377], ["O", 0.7581, 0.4706, 0.8381], ["O", 0.8087, 0.2113, 0.4761], ["O", 0.1135, 0.8821, 0.8405], ["Si", 0.8017, 0.8363, 0.6762], ["Hf", 0.6726, 0.0069, 0.9252], ["O", 0.3049, 0.8277, 0.5684], ["O", 0.0956, 0.8268, 0.6014], ["Hf", 0.144, 0.3594, 0.5378], ["O", 0.4609, 0.5855, 0.6217], ["Si", 0.3859, 0.5193, 0.5277], ["O", 0.4052, 0.9122, 0.4671], ["O", 0.6623, 0.9173, 0.8762], ["Si", 0.0014, 0.6078, 0.8779], ["O", 0.5101, 0.237, 0.9565], ["O", 0.5984, 0.6405, 0.8281], ["O", 0.9046, 0.0006, 0.7479], ["O", 0.9605, 0.7924, 0.7766], ["Si", 0.1845, 0.9803, 0.8202], ["O", 0.1889, 0.2638, 0.6808], ["O", 0.6076, 0.6244, 0.4706], ["O", 0.5415, 0.22, 0.5945], ["O", 0.0214, 0.3909, 0.6685], ["Hf", 0.1669, 0.8683, 0.5474], ["Hf", 0.9299, 0.2576, 0.5889], ["O", 0.8035, 0.4045, 0.7292], ["Hf", 0.9585, 0.8477, 0.8313], ["O", 0.4191, 0.4914, 0.4844], ["Hf", 0.6802, 0.9287, 0.5664], ["Hf", 0.4339, 0.0617, 0.85], ["O", 0.399, 0.0792, 0.5744], ["O", 0.1771, 0.2395, 0.9168], ["O", 0.7385, 0.7037, 0.887]]}, "structure_after_r2scan": {"lattice_angstrom": [[12.272, 0.0, 0.0], [0.0, 12.272, 0.0], [0.0, 0.0, 34.782]], "sites_fractional": [["Ga", 0.9976, 0.9935, 0.425], ["Ga", 0.2005, 0.2146, 0.438], ["Ga", 0.028, 0.5046, 0.4441], ["Ga", 0.3016, 0.8169, 0.4505], ["Ga", 0.5084, 0.0077, 0.443], ["Ga", 0.7205, 0.1972, 0.4336], ["Ga", 0.5102, 0.5271, 0.4411], ["Ga", 0.7239, 0.7183, 0.4456], ["Sb", 0.123, 0.3724, 0.3955], ["Sb", 0.3704, 0.1261, 0.4003], ["Sb", 0.1433, 0.8668, 0.3968], ["Sb", 0.3743, 0.6452, 0.4011], ["Sb", 0.6207, 0.3719, 0.402], ["Sb", 0.8674, 0.1189, 0.3871], ["Sb", 0.6275, 0.8699, 0.4002], ["Sb", 0.8711, 0.6118, 0.4034], ["Ga", 0.9976, 0.2514, 0.3505], ["Ga", 0.2533, 0.0014, 0.3528], ["Ga", 0.9988, 0.7435, 0.3565], ["Ga", 0.256, 0.5075, 0.3548], ["Ga", 0.4957, 0.253, 0.355], ["Ga", 0.7416, 0.9877, 0.3502], ["Ga", 0.5016, 0.753, 0.3534], ["Ga", 0.7466, 0.4939, 0.3552], ["Sb", 0.125, 0.125, 0.3087], ["Sb", 0.375, 0.375, 0.3087], ["Sb", 0.125, 0.625, 0.3087], ["Sb", 0.375, 0.875, 0.3087], ["Sb", 0.625, 0.125, 0.3087], ["Sb", 0.875, 0.375, 0.3087], ["Sb", 0.625, 0.625, 0.3087], ["Sb", 0.875, 0.875, 0.3087], ["Ga", 0.0, 0.0, 0.2646], ["Ga", 0.25, 0.25, 0.2646], ["Ga", 0.0, 0.5, 0.2646], ["Ga", 0.25, 0.75, 0.2646], ["Ga", 0.5, 0.0, 0.2646], ["Ga", 0.75, 0.25, 0.2646], ["Ga", 0.5, 0.5, 0.2646], ["Ga", 0.75, 0.75, 0.2646], ["Sb", 0.125, 0.375, 0.2205], ["Sb", 0.375, 0.125, 0.2205], ["Sb", 0.125, 0.875, 0.2205], ["Sb", 0.375, 0.625, 0.2205], ["Sb", 0.625, 0.375, 0.2205], ["Sb", 0.875, 0.125, 0.2205], ["Sb", 0.625, 0.875, 0.2205], ["Sb", 0.875, 0.625, 0.2205], ["Ga", 0.0, 0.25, 0.1764], ["Ga", 0.25, 0.0, 0.1764], ["Ga", 0.0, 0.75, 0.1764], ["Ga", 0.25, 0.5, 0.1764], ["Ga", 0.5, 0.25, 0.1764], ["Ga", 0.75, 0.0, 0.1764], ["Ga", 0.5, 0.75, 0.1764], ["Ga", 0.75, 0.5, 0.1764], ["Sb", 0.125, 0.125, 0.1323], ["Sb", 0.375, 0.375, 0.1323], ["Sb", 0.125, 0.625, 0.1323], ["Sb", 0.375, 0.875, 0.1323], ["Sb", 0.625, 0.125, 0.1323], ["Sb", 0.875, 0.375, 0.1323], ["Sb", 0.625, 0.625, 0.1323], ["Sb", 0.875, 0.875, 0.1323], ["Ga", 0.9931, 0.0079, 0.0884], ["Ga", 0.2487, 0.2556, 0.089], ["Ga", 0.002, 0.4963, 0.0906], ["Ga", 0.2593, 0.7502, 0.0858], ["Ga", 0.5081, 0.9938, 0.088], ["Ga", 0.7416, 0.2497, 0.0821], ["Ga", 0.4937, 0.5059, 0.0866], ["Ga", 0.7549, 0.7418, 0.0888], ["Sb", 0.1281, 0.3866, 0.0439], ["Sb", 0.3787, 0.1275, 0.0483], ["Sb", 0.1249, 0.8839, 0.0467], ["Sb", 0.3879, 0.6361, 0.0367], ["Sb", 0.6048, 0.3868, 0.0367], ["Sb", 0.8697, 0.1094, 0.0361], ["Sb", 0.6351, 0.8638, 0.0425], ["Sb", 0.8662, 0.6005, 0.0471], ["Ga", 0.0067, 0.2491, 0.0042], ["Ga", 0.2184, 0.045, 0.0079], ["Ga", 0.0094, 0.7289, 0.0151], ["Ga", 0.2232, 0.5401, 0.9985], ["Ga", 0.439, 0.2783, 0.9976], ["Ga", 0.8074, 0.9102, 0.9982], ["Ga", 0.5517, 0.7354, 0.9885], ["Ga", 0.7212, 0.5166, 0.9863], ["O", 0.9178, 0.9996, 0.8212], ["O", 0.2305, 0.3695, 0.843], ["O", 0.8795, 0.8524, 0.8819], ["Hf", 0.1242, 0.6366, 0.5049], ["Si", 0.6674, 0.1628, 0.7918], ["O", 0.4951, 0.8155, 0.6316], ["O", 0.2509, 0.5271, 0.5284], ["Si", 0.4754, 0.4853, 0.7266], ["O", 0.0119, 0.6328, 0.7279], ["O", 0.8518, 0.5387, 0.6613], ["Hf", 0.8901, 0.8687, 0.5084], ["Hf", 0.2363, 0.2136, 0.8573], ["Hf", 0.7627, 0.6199, 0.8234], ["O", 0.6051, 0.3382, 0.8725], ["Hf", 0.7234, 0.158, 0.5155], ["Hf", 0.5733, 0.367, 0.5645], ["O", 0.4791, 0.7818, 0.947], ["O", 0.025, 0.2409, 0.5368], ["Hf", 0.1695, 0.6682, 0.9297], ["O", 0.4517, 0.6338, 0.536], ["O", 0.75, 0.8726, 0.9493], ["Hf", 0.1455, 0.1262, 0.6536], ["O", 0.123, 0.6672, 0.9862], ["O", 0.8804, 0.602, 0.5892], ["Hf", 0.6249, 0.6579, 0.5245], ["O", 0.3003, 0.2953, 0.9744], ["O", 0.938, 0.6529, 0.8404], ["O", 0.2212, 0.079, 0.6074], ["O", 0.9201, 0.1683, 0.6983], ["O", 0.6767, 0.6595, 0.9713], ["O", 0.017, 0.1722, 0.623], ["O", 0.1762, 0.5533, 0.7875], ["O", 0.8308, 0.8439, 0.5681], ["O", 0.1568, 0.8051, 0.6693], ["Si", 0.3986, 0.0163, 0.7034], ["Hf", 0.0887, 0.1154, 0.5083], ["Si", 0.1352, 0.3696, 0.6945], ["Hf", 0.8741, 0.4047, 0.9276], ["Si", 0.4807, 0.6752, 0.8331], ["O", 0.8862, 0.7891, 0.64], ["O", 0.0744, 0.3402, 0.7349], ["O", 0.753, 0.0716, 0.7782], ["Si", 0.2214, 0.2054, 0.9545], ["O", 0.5274, 0.776, 0.7062], ["Hf", 0.2421, 0.5223, 0.8362], ["O", 0.218, 0.7802, 0.4991], ["O", 0.3681, 0.1911, 0.816], ["O", 0.7416, 0.1367, 0.9349], ["Si", 0.5367, 0.0996, 0.5793], ["O", 0.5546, 0.9991, 0.9612], ["O", 0.801, 0.3104, 0.8876], ["O", 0.5931, 0.0607, 0.5383], ["O", 0.6146, 0.2379, 0.7586], ["O", 0.394, 0.5878, 0.7365], ["Hf", 0.752, 0.5194, 0.6142], ["Hf", 0.4102, 0.7496, 0.7437], ["Si", 0.5551, 0.8555, 0.6701], ["O", 0.0326, 0.9654, 0.5237], ["O", 0.6688, 0.5359, 0.5584], ["O", 0.602, 0.0074, 0.6044], ["O", 0.1845, 0.2557, 0.4896], ["O", 0.2853, 0.7697, 0.9154], ["Hf", 0.6455, 0.2606, 0.9216], ["Hf", 0.8261, 0.7166, 0.9382], ["O", 0.2481, 0.2539, 0.5626], ["O", 0.3625, 0.9106, 0.7299], ["O", 0.4693, 0.4648, 0.6798], ["O", 0.6872, 0.8504, 0.6641], ["O", 0.2776, 0.0259, 0.6826], ["O", 0.9088, 0.7988, 0.9826], ["O", 0.2055, 0.4796, 0.7005], ["O", 0.9181, 0.9012, 0.4558], ["O", 0.4297, 0.4215, 0.5505], ["Si", 0.7583, 0.8208, 0.8655], ["Si", 0.885, 0.0707, 0.7847], ["O", 0.8337, 0.755, 0.7109], ["O", 0.7752, 0.9833, 0.5182], ["Hf", 0.9468, 0.7482, 0.5902], ["O", 0.6474, 0.302, 0.5218], ["O", 0.0907, 0.0989, 0.452], ["O", 0.2811, 0.6983, 0.6175], ["O", 0.0603, 0.4751, 0.4986], ["O", 0.4671, 0.7427, 0.8726], ["O", 0.0555, 0.4066, 0.5815], ["O", 0.1695, 0.9651, 0.7674], ["Si", 0.9121, 0.7049, 0.7456], ["O", 0.3235, 0.9659, 0.8228], ["O", 0.9935, 0.6795, 0.9153], ["Si", 0.5392, 0.5163, 0.6454], ["Hf", 0.4556, 0.228, 0.7678], ["O", 0.7137, 0.3882, 0.9516], ["Hf", 0.4227, 0.7333, 0.5915], ["O", 0.0712, 0.6444, 0.6244], ["Si", 0.9423, 0.0389, 0.7038], ["O", 0.4196, 0.9385, 0.898], ["O", 0.3579, 0.1406, 0.8857], ["O", 0.1053, 0.6357, 0.4513], ["O", 0.4324, 0.3784, 0.7495], ["Hf", 0.1692, 0.6014, 0.7353], ["O", 0.5057, 0.9776, 0.6801], ["O", 0.7797, 0.7914, 0.8206], ["O", 0.8181, 0.1776, 0.5627], ["O", 0.4174, 0.1254, 0.7276], ["O", 0.7287, 0.2426, 0.8216], ["O", 0.0686, 0.0143, 0.6897], ["O", 0.9228, 0.1979, 0.7815], ["O", 0.8583, 0.9619, 0.6813], ["O", 0.6194, 0.1064, 0.4601], ["Hf", 0.9885, 0.4985, 0.6255], ["Si", 0.7225, 0.3444, 0.851], ["O", 0.8446, 0.5555, 0.9523], ["O", 0.5922, 0.7905, 0.5562], ["O", 0.6084, 0.4231, 0.62], ["O", 0.8172, 0.6193, 0.7636], ["O", 0.851, 0.391, 0.6071], ["O", 0.6038, 0.5163, 0.7344], ["O", 0.7586, 0.7477, 0.4982], ["O", 0.1365, 0.6019, 0.8726], ["O", 0.0069, 0.7335, 0.5302], ["Hf", 0.4404, 0.0769, 0.9341], ["O", 0.2421, 0.5383, 0.9455], ["Hf", 0.9245, 0.2885, 0.7356], ["O", 0.2259, 0.0521, 0.5345], ["O", 0.9608, 0.3234, 0.9624], ["O", 0.453, 0.7543, 0.7968], ["Hf", 0.1955, 0.9056, 0.7159], ["O", 0.2861, 0.0826, 0.9582], ["O", 0.9633, 0.4792, 0.8872], ["O", 0.3904, 0.5772, 0.8351], ["O", 0.6527, 0.5763, 0.661], ["O", 0.2405, 0.7482, 0.7369], ["O", 0.562, 0.103, 0.8925], ["O", 0.1269, 0.1624, 0.9861], ["O", 0.5561, 0.1029, 0.8071], ["Si", 0.2817, 0.129, 0.5703], ["Si", 0.4127, 0.8074, 0.9084], ["Hf", 0.7514, 0.5399, 0.7124], ["O", 0.1571, 0.097, 0.8305], ["Si", 0.1638, 0.7437, 0.6288], ["O", 0.7603, 0.4601, 0.8334], ["O", 0.8177, 0.2042, 0.4741], ["O", 0.1183, 0.8815, 0.8344], ["Si", 0.8154, 0.839, 0.6743], ["Hf", 0.6716, 0.9984, 0.9227], ["O", 0.3312, 0.85, 0.5646], ["O", 0.1121, 0.8219, 0.5928], ["Hf", 0.1477, 0.3643, 0.5342], ["O", 0.4775, 0.5918, 0.6155], ["Si", 0.3865, 0.5194, 0.5233], ["O", 0.4057, 0.9131, 0.4653], ["O", 0.6657, 0.9078, 0.8737], ["Si", 0.9998, 0.5999, 0.8768], ["O", 0.5069, 0.2283, 0.9527], ["O", 0.6039, 0.6319, 0.8259], ["O", 0.9367, 0.0067, 0.7482], ["O", 0.9614, 0.7911, 0.7746], ["Si", 0.1926, 0.9768, 0.8139], ["O", 0.1951, 0.2623, 0.6774], ["O", 0.6106, 0.6219, 0.4674], ["O", 0.5581, 0.2245, 0.5901], ["O", 0.0363, 0.3995, 0.6652], ["Hf", 0.1923, 0.8835, 0.5443], ["Hf", 0.9357, 0.2595, 0.5861], ["O", 0.8143, 0.4023, 0.7262], ["Hf", 0.9618, 0.8469, 0.829], ["O", 0.4159, 0.4899, 0.4797], ["Hf", 0.6814, 0.9251, 0.563], ["Hf", 0.441, 0.0562, 0.8457], ["O", 0.4062, 0.092, 0.5734], ["O", 0.1778, 0.2301, 0.9123], ["O", 0.7464, 0.6962, 0.8852]]}, "definitions": "The barrier for holes is the channel's valence edge less the insulator's, and that for electrons is the insulator's conduction edge less the channel's. By our own rule, the glass's valence edge passes over one filled level for every 20 anions, which in oxides usually puts it 0.2 to 0.7 eV under the highest, and with nitrogen can put it further. Its conduction edge passes over up to as many empty levels that are spread over fewer than ten atoms.", "run_times": ["r²SCAN and HSE06 on the channel's crystal in our DFT code (8 atoms): 64 s on 16 vCPUs (AMD EPYC).", "melt, quench and vibrations of the glass with PET-MAD, 6 runs (105 atoms): 1,187 to 1,259 s each on 4 vCPUs (Intel Xeon).", "r²SCAN relaxation of the glass in our DFT code, 6 runs (105 atoms): 178 to 429 s each on 16 vCPUs (AMD EPYC, Intel Xeon).", "levels of the glass in our DFT code, once with HSE06 and twice with dielectric-dependent PBE0, 6 runs (105 atoms): 356 to 573 s each on 16 vCPUs (AMD EPYC, Intel Xeon).", "melt and quench of the insulator on the channel with PET-MAD, 10 runs (259 atoms): 1,084 to 1,282 s each on 16 vCPUs (AMD EPYC).", "r²SCAN relaxation of the stack in our DFT code, 10 runs (259 atoms): 357 to 1,014 s each on 16 vCPUs (AMD EPYC, Intel Xeon)."]}